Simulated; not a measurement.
{"property": "capture of carriers at a defect's level", "host": "β-Si₃N₄", "formula": "Si3N4", "space_group": "P6_3/m", "defect": "P on a site of Si next to Ti on a site of Si", "symbol": "P_Si–Ti_Si", "level": "(+1/0)", "series": ["Capture at the levels of P_Si–Ti_Si in β-Si₃N₄", "Capture at the (+1/0) level of P_Si in β-Si₃N₄, alone and with a neighbouring defect", "Capture at the (+1/0) level of Ti_Si in β-Si₃N₄, alone and with a neighbouring defect"], "method": "Every value is calculated by DFT, and not measured, in our plane-wave PAW DFT code. Each is under its method's name: the screened hybrid HSE06; DD-r²SCAN, which is r²SCAN with a share of 1/ε∞ = 0.248 of unscreened exact exchange; the middle-range hybrid HISS; or plain r²SCAN, whose gap is too narrow. The cell has 168 sites, on r²SCAN's lattice, with one mean-value k-point and smooth cutoffs centred on 480 eV (HSE06 and HISS) and 510 eV (DD-r²SCAN and r²SCAN). Each charge's start came from a search of many sites, shapes and spins in r²SCAN and HSE06, on an earlier build. HSE06 relaxed those starts. To find two states that a downhill path joins, one charge's structure is then given the other charge and relaxed. Each method relaxed both states at those spins, and followed each along the line through the minima, with closed shells kept unpolarised. Lower electronic states were searched for at both minima's structures, and not at the other points. The points take a looser SCF tolerance than the default, which moved a test's energy by under 0.2 meV. Where the carrier leaves its orbital on the defect, the difference of the two curves is extended as a straight line. Levels have Kumagai and Oba's correction (Phys. Rev. B 89, 195205), and count from that method's own band edges. The ions beyond the cell are added, as a second vibration that a point charge displaces, to the relaxation energies, Huang–Rhys factors, light, barriers and cross-sections. Cross-sections follow Alkauskas, Yan and Van de Walle (Phys. Rev. B 90, 075202), on each method's anharmonic curves. All take HSE06's electron–phonon coupling with the bands within 26 meV of the edge, uncorrected for the cell's charge, and a point charge's Sommerfeld factor at HSE06's harmonic mean mass. That analysis is by our own code. There is no spin–orbit coupling, dispersion term, vibrational entropy or narrowing of the gap by vibrations.", "lab_check": {"result": "This kind missed most of the marks that were set before it was compared with measurements. Only its levels passed. The figures are HSE06's, mostly for Si, Ge and GaN, and no gate oxide or silicon nitride was checked.", "levels": "Passed in HSE06 and DD-r²SCAN, and missed in the other two. 55 of 57 were found, and missed by 0.13 eV on average (10% of the gap), and by up to 0.67. DD-r²SCAN's missed by 0.13, HISS's by 0.18 and r²SCAN's by 0.28. Differences within a host missed by 0.14 eV, which is 90% of their mean size, though those over 0.2 eV had the right sign in 93% of pairs. The only three in oxides (Ga₂O₃ and ZnO) were all about 0.4 eV too shallow (34 to 71% of their depth). HSE06's gaps of GaN and AlN are 8% too narrow, and the other hybrids' 5 to 16% too wide. Oxides' gaps may be further off.", "relaxation_energies": "Missed. 20 were too large by 0.17 eV on average (53% of the measured mean), as an offset and not a factor, and the other hybrids' were larger still. In GaN about 0.07 eV of that comes from how the measured ones are defined. Changes within a host were good to 28%, and those over 0.1 eV had the right sign in 96% of pairs. Ten phonon energies were 37% too low, largely as they leave out the ions beyond the cell.", "light": "Missed. All 16 energies were too low, by 0.45 eV on average (17%; DD-r²SCAN's missed by 12% and HISS's by 11%) and by up to 1.3 in ZnO, though changes over 0.2 eV within a host all had the right sign. Ten widths in GaN were within 11% on average, but their order was unreliable.", "cross_sections": "Missed badly. 30 of 44 got a value. The 16 that release under three times their relaxation energy were off by a median factor of 10, and by up to 10⁵. The other 14 were off by a median factor of about 6,000, and by up to 10¹⁰ or more, nearly all too low, as were all 7 at attractive centres.", "barriers": "Missed. The cross-sections' own had a value for only 11, which missed by 0.02 eV on average, or as much as their size. Of the 16 classical barriers on the curves, 8 were under 0.1 eV, and the rest were 0.12 to 2.3 eV. So a high barrier or a small cross-section here doesn't show that the real capture is slow."}, "known_error": "A random sample, of 69 levels of 25 defects, was repeated in HSE06 in a cell about twice as large, at one k-point. In gaps over 2 eV the levels moved by 0.3% of the gap on average, the relaxation energies by 1.5% of their mean and the barriers by 5% of theirs. In narrower gaps those were 1.3%, 7% and 27%, the last mostly in a few cases. Cross-sections typically moved under twofold, but at worst by over 10⁵ (in Ge). By the later, fuller set of those repeats, about one in nine distances between the minima, and one in seven Huang–Rhys factors, moved by 10% or more. Searching 26 crossings in all coordinates changed their barriers by about 20% of their mean, and lowered 5 by over 0.1 eV. In a small cell, VASP's HSE06 repeated 172 sums of the two relaxation energies to 0.3% of their mean in the wider gaps, and to 0.5% in the narrower. In one more it ended in another electronic state, and was 55% higher. A barrier that rests on an extended curve is rough. Searching 61 defects again, with three times the random moves, found a lower state at 7 of their 183 stable charges (4%).", "definitions": "Q is the mass-weighted distance along the straight line from the higher charge's minimum (x = 0) to the lower's (x = 1). A charge's relaxation energy is its energy at the other's structure above its own minimum. Its phonon energy is from the cell's curvature along Q about that minimum, and its Huang–Rhys factor counts the phonons in its relaxation. A barrier on the curves is the least classical energy at which the two states meet, with the carrier at its band's edge. Tunnelling or a crossing off the line can make a real activation energy far lower, and a repulsive centre's field adds to it. Marcus's is (released − λ)²/4λ, for the mean relaxation energy λ, where the two are within twofold. A capture is inverted if it releases more than the final charge's relaxation energy. Light's energies are vertical ones, between the level and that band's edge. They're given where they lie in the gap and both charges keep the carrier on the defect, and don't show that it glows. A width is at half height, for a Gaussian. It takes one vibration along the line for all those in the cell, and so is narrower than they would give wherever soft and stiff ones both take part. A cross-section is for direct capture by many phonons alone, into one final structure, and is the coefficient over √(3kT/m), with the density-of-states mass. It leaves out capture through excited or hydrogen-like states, other vibrations, Auger capture and light, so a real one can be far larger. The carrier is taken to be in its band, though many oxides trap holes by themselves. A host's atom between the sites, with an empty site beside it, has sometimes just swung aside by about 1 Å, with its bonds whole. A small v is a vacancy.", "band_gap_eV": {"HSE06": 5.77, "DD-r²SCAN": 6.95, "HISS": 6.62, "r²SCAN": 4.99}, "level_above_valence_band_eV": {"HSE06": 2.83, "DD-r²SCAN": 3.24, "HISS": 3.0, "r²SCAN": 2.44}, "distance_between_the_minima_u½Å": {"HSE06": 1.05, "DD-r²SCAN": 1.03, "HISS": 1.0, "r²SCAN": 1.08}, "longest_move_of_an_atom_Å": {"HSE06": 0.1, "DD-r²SCAN": 0.09, "HISS": 0.09, "r²SCAN": 0.11}, "part_of_each_relaxation_energy_from_ions_beyond_the_cell_eV": 0.21, "states": [{"charge": 1, "net_spin_μB": 0, "structure_in_HSE06": "One Ti lies on a 4-fold site of Si, with 4 N at 1.85 to 1.93 Å. One P lies on a 4-fold site of Si, with 4 N at 1.62 to 1.67 Å. Those two atoms are 2.98 Å apart.", "relaxation_energy_eV": {"HSE06": 0.75, "DD-r²SCAN": 0.79, "HISS": 0.83, "r²SCAN": 0.7}, "phonon_energy_meV": {"HSE06": 66, "DD-r²SCAN": 70, "HISS": 74, "r²SCAN": 61}, "Huang_Rhys_factor": {"HSE06": 9.9, "DD-r²SCAN": 10.0, "HISS": 10.0, "r²SCAN": 9.7}}, {"charge": 0, "net_spin_μB": 1, "structure_in_HSE06": "One Ti lies on a 4-fold site of Si, with 4 N at 1.91 to 1.99 Å. One P lies on a 4-fold site of Si, with 4 N at 1.58 to 1.67 Å. Those two atoms are 3.01 Å apart.", "relaxation_energy_eV": {"HSE06": 0.74, "DD-r²SCAN": 0.79, "HISS": 0.83, "r²SCAN": 0.68}, "phonon_energy_meV": {"HSE06": 63, "DD-r²SCAN": 67, "HISS": 71, "r²SCAN": 58}, "Huang_Rhys_factor": {"HSE06": 10.0, "DD-r²SCAN": 10.0, "HISS": 10.0, "r²SCAN": 9.7}}], "electron_capture": {"reaction": "P_Si–Ti_Si(+1) + e⁻ → P_Si–Ti_Si(0)", "centre": "attractive", "energy_released_eV": {"HSE06": 2.94, "DD-r²SCAN": 3.72, "HISS": 3.63, "r²SCAN": 2.55}, "barrier_on_the_curves_eV": {"DD-r²SCAN": "over 2.5", "HISS": "over 2.5"}, "Marcus's_barrier_eV": {"HSE06": 1.62, "DD-r²SCAN": "over 2.5", "HISS": 2.36, "r²SCAN": 1.26}, "emitted_light_eV": {"HSE06": 2.2, "DD-r²SCAN": 2.93, "HISS": 2.8, "r²SCAN": 1.87}, "its_width_at_0_K_eV": {"HSE06": 0.58, "DD-r²SCAN": 0.61, "HISS": 0.63, "r²SCAN": 0.54}, "absorbed_light_that_frees_the_carrier_eV": {"HSE06": 3.69, "DD-r²SCAN": 4.51, "HISS": 4.46, "r²SCAN": 3.25}, "doubts_on_the_cross_section": "In HSE06 the capture releases over three times its relaxation energy, where one vibration gives far too little, and other routes usually take over. With the coupling at P_Si–Ti_Si(+1) instead, HSE06 gives 7.6e-23 cm². An attractive centre often captures much faster through its hydrogen-like states.", "direct_multiphonon_cross_section_at_300_K_cm²": {"HSE06": "under 1e-24", "DD-r²SCAN": "under 1e-24", "HISS": "under 1e-24", "r²SCAN": "under 1e-24"}, "in_HSE06": {"coupling_eV_per_u½Å": 0.0007, "coupling_taken_at": "P_Si–Ti_Si(0)", "Sommerfeld_factor_at_300_K": 14.0}}, "hole_capture": {"reaction": "P_Si–Ti_Si(0) + h⁺ → P_Si–Ti_Si(+1)", "centre": "neutral", "energy_released_eV": {"HSE06": 2.83, "DD-r²SCAN": 3.24, "HISS": 3.0, "r²SCAN": 2.44}, "Marcus's_barrier_eV": {"HSE06": 1.46, "DD-r²SCAN": 1.89, "HISS": 1.41, "r²SCAN": 1.11}, "emitted_light_eV": {"HSE06": 2.08, "DD-r²SCAN": 2.44, "HISS": 2.16, "r²SCAN": 1.74}, "its_width_at_0_K_eV": {"HSE06": 0.58, "DD-r²SCAN": 0.6, "HISS": 0.63, "r²SCAN": 0.56}, "absorbed_light_that_frees_the_carrier_eV": {"HSE06": 3.57, "DD-r²SCAN": 4.02, "HISS": 3.82, "r²SCAN": 3.12}, "doubts_on_the_cross_section": "In HSE06 the capture releases over three times its relaxation energy, where one vibration gives far too little, and other routes usually take over.", "direct_multiphonon_cross_section_at_300_K_cm²": {"HSE06": 2.5e-24, "DD-r²SCAN": "under 1e-24", "HISS": 3.1e-24, "r²SCAN": 1.5e-22}, "in_HSE06": {"coupling_eV_per_u½Å": 0.0084, "coupling_taken_at": "P_Si–Ti_Si(+1)", "Sommerfeld_factor_at_300_K": 1.0, "coefficient_at_300_K_cm³_per_s": 2.9e-17, "cross_section_cm²": {"150 K": 1.7e-24, "450 K": 7.9e-24}, "its_activation_energy_near_300_K_eV": 0.05}}, "agreement_between_methods": {"the_level_lies": {"in the gap's lower half": "HSE06, DD-r²SCAN, HISS and r²SCAN"}, "the_lower_barrier_on_the_curves_is": {"the hole's": "HSE06, DD-r²SCAN, HISS and r²SCAN"}, "the_electron's_capture_is": {"inverted": "HSE06, DD-r²SCAN, HISS and r²SCAN"}, "the_hole's_capture_is": {"inverted": "HSE06, DD-r²SCAN, HISS and r²SCAN"}, "range_of_λ_among_the_hybrids_as_percent_of_its_mean": 11}, "atoms_in_HSE06": {"orbital_that_takes_the_carrier": "By Löwdin's projections at x = 0.5 and one k-point, which can make like atoms differ, it has 81% on Ti1 (mostly d), and 1% on the half of the atoms that is furthest from the defect.", "bonds_and_near_distances_that_change_most_Å_from_+1_to_0": ["N7–Ti1 1.869 → 1.979", "N8–Ti1 2.949 → 2.847", "N5–Ti1 1.854 → 1.916", "N1–Ti1 1.932 → 1.985", "N6–Ti1 1.861 → 1.911", "Si1–N5 1.714 → 1.673"], "columns": "atom | place at x = 0, in Å from the defect's middle | move to x = 1, in Å | moments at x = 0 and 1, in μB | Bader charges likewise", "nearest_atoms": ["Ti1 | 0.03 0.03 1.49 | 0.07 0.06 0.01 | 0.00 0.79 | 2.16 1.90", "P1 | -0.03 -0.03 -1.49 | -0.01 0.00 -0.01 | 0.00 0.01 | 3.61 3.61", "N1 | -0.04 0.95 -0.21 | 0.02 0.02 -0.07 | 0.00 0.02 | -2.14 -2.23", "N2 | -0.07 0.87 -2.87 | -0.01 -0.01 -0.03 | 0.00 0.00 | -2.31 -2.32", "N3 | 1.29 -1.03 -1.44 | 0.00 0.00 -0.02 | 0.00 0.00 | -2.31 -2.31", "N4 | -1.37 -1.02 -1.44 | 0.00 -0.01 -0.01 | 0.00 0.00 | -2.31 -2.32", "N5 | 1.45 -1.16 1.48 | 0.07 -0.03 -0.02 | 0.00 0.01 | -2.10 -2.21", "N6 | -0.02 0.98 3.09 | 0.00 0.04 0.08 | 0.00 0.01 | -2.12 -2.23", "N7 | -1.47 -1.08 1.49 | -0.03 0.01 0.00 | 0.00 0.02 | -2.12 -2.25", "N8 | 2.69 1.30 1.48 | -0.01 -0.01 0.00 | 0.00 0.00 | -2.38 -2.39", "Si1 | 2.99 -0.42 1.49 | 0.01 -0.01 -0.01 | 0.00 0.01 | 3.19 3.19"]}, "curves_in_HSE06": {"columns": "x | Q in u½Å | the cell's energy in eV above its own minimum, of P_Si–Ti_Si(+1) | of P_Si–Ti_Si(0). Brackets mark a point that the curve leaves out, as one charge's electrons are changing their state there or before it, and a dash one that wasn't obtained.", "points": ["-1.51 | -1.59 | 1.411 | 3.415", "-1.01 | -1.06 | 0.610 | 2.173", "-0.50 | -0.52 | 0.146 | 1.205", "0.00 | 0.00 | 0.000 | 0.532", "0.25 | 0.26 | 0.035 | 0.298", "0.50 | 0.53 | 0.139 | 0.132", "0.75 | 0.79 | 0.310 | 0.033", "1.00 | 1.05 | 0.545 | 0.000", "1.52 | 1.59 | 1.222 | 0.137", "2.08 | 2.19 | 2.245 | 0.595", "2.66 | 2.80 | 3.592 | 1.394", "3.29 | 3.45 | 5.323 | 2.593"]}, "host_crystal": {"primitive_cell_Å": ["0.0000 0.0000 -2.9061", "3.8027 -6.5865 0.0000", "-7.6055 0.0000 0.0000"], "supercell_matrix": [[0, 2, 1], [0, 1, -1], [-4, -1, 0]], "nearest_image_Å": 13.2, "means_over_directions_in_r²SCAN": {"optical_permittivity": 4.02, "static_permittivity": 7.75, "mean_longitudinal_optical_phonon_meV": 130}, "masses_of_one_band_and_valley_in_HSE06": {"electron": {"density_of_states": 0.71, "harmonic_mean": 0.47}, "hole": {"density_of_states": 1.0, "harmonic_mean": 0.96}}}, "run_times": ["HSE06 relaxation and search for lower electronic states in our DFT code, 3 runs (168 atoms): 18 to 27 s each on one H100.", "HSE06 in our DFT code: both charges' relaxations, the points of both curves, and the searches for lower electronic states (168 atoms): 213 s on one H100.", "HSE06 relaxation of the perfect supercell, and band edges in the primitive cell, in our DFT code (168 atoms): 27 s on one H200.", "HSE06 electron–phonon couplings with the band edges in our DFT code (168 atoms): 121 s on one H100.", "DD-r²SCAN in our DFT code: both charges' relaxations, the points of both curves, and the searches for lower electronic states (168 atoms): 265 s on one H100.", "DD-r²SCAN relaxation of the perfect supercell, and band edges in the primitive cell, in our DFT code (168 atoms): 17 s on one H200.", "HISS in our DFT code: both charges' relaxations, the points of both curves, and the searches for lower electronic states (168 atoms): 333 s on one H100.", "HISS relaxation of the perfect supercell, and band edges in the primitive cell, in our DFT code (168 atoms): 37 s on one H200.", "r²SCAN in our DFT code: both charges' relaxations, the points of both curves, and the searches for lower electronic states (168 atoms): 583 s on 32 vCPUs (AMD EPYC 9755).", "r²SCAN relaxation of the perfect supercell, and band edges in the primitive cell, in our DFT code (168 atoms): 12 s on 32 vCPUs (AMD EPYC)."]}